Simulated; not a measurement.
{"fragment": "Ru(tmm)(CO)3", "formula": "RuC7H6O3", "covered_by": "H*, 16 in the cell, or 10.1 a nm²", "abbreviations": {"tmm": "trimethylenemethane, C4H6"}, "face": "Ru(0001)", "about": "Part of a network of reactions for the thermal atomic layer deposition of Ru on itself. The slab was cut from the crystal at rev-vdW-DF2's lattice (a = 2.711, c = 4.276 Å), and is 6.4 Å thick, with its lowest 50% of atoms held. In rev-vdW-DF2's tests of this slab with Cl, CO and an adatom, a finer k-mesh than the energies' moved an energy of adsorption by up to 0.01 eV (0.5%), a wider cell (where the site was the same) by 0.01 eV (0.6%), and more held layers by 0.07 eV (3.3%), where the percentages are of those energies' mean size.", "method": "Plane-wave PAW DFT in our DFT code. rev-vdW-DF2 made the structures and vibrations, from starts that learned potentials proposed, and r²SCAN+rVV10, optB88-vdW and RPBE are single points on those structures. optB88-vdW is close kin to rev-vdW-DF2, so their agreement shows little. RPBE has no dispersion, so it binds large fragments too weakly, to the slab and to each other. A star marks what is adsorbed. Energies are electronic, with no zero-point energy unless they say so. PET-MAD ran with D3 dispersion. The slab is Ru100, with its lowest 50 atoms held, in a cell of 1.59 nm² by 25 Å, with a dipole correction. Its k-mesh is 2×2 shifted for structures and 3×3 shifted for energies, which are extrapolated from a Gaussian smearing of 0.2 eV. Each energy had a search for lower electronic states. rev-vdW-DF2's also tested for a magnet, and the other methods have spin only where it found one. In a bond or a structure the slab's atoms are marked (s) and the layer's (l), and z is from the slab's highest atom under the layer alone. Atoms count as bonded within 1.22 times the sum of their covalent radii plus 0.1 Å, and hollows of different stacking aren't told apart. Wavenumbers are with the slab held still, so by the reduced mass the stretch of a bond to one of its atoms is too low, by up to about half where that atom is much the lighter. The layer is held still too, so the stretch of a heavy atom's bond to one of its light atoms can be several times too low. The layer's copies are spectators, and whatever the equation names is added to them. Every structure has that same count, which stay whole on the slab but are arranged anew, and its energy is taken against the layer alone, as its own search arranged it, which needn't be the lowest way. What is added can squeeze the spectators into the rest of a small cell, which can cost more than on a wide face at this coverage. Only a metal atom that is added, bare or in a complex, may bond to spectators, and not if one of its ligands is their like. Any other bond to one counts as another species, and so as another step. Whether such a layer would form, or last at a process's temperature, isn't tested here.", "the_layer_alone_in_rev-vdW-DF2": {"copies_by_their_bonds": {"H to 3 Ru": 16}}, "known_errors": ["Against 9 binding energies of H, O and small molecules on Ru, Rh and Ir, derived from measurements, the mean absolute error was 0.33 eV (29% of the mean size) in rev-vdW-DF2, 0.49 (43%) in r²SCAN+rVV10, 0.33 (29%) in optB88-vdW and 0.29 (25%) in RPBE. In rev-vdW-DF2, all of them were too strong. RPBE's error is mostly that of NH₃ and two alkanes, which it binds too weakly or not at all. In rev-vdW-DF2, 7 differences between them of over 0.2 eV (0.61 on average) were 25% off, and 100% had the right sign. So rev-vdW-DF2 missed our pass mark (0.2 eV and 25%, with differences under 50% off and 85% right in sign). Trends between faces are barely tested. No measured case had a halogen, a precursor or a large ligand, or was on Mo or a compound.", "In all 26 whole reactions that were checked against tabulated enthalpies (of metal halides, carbonyls and RuO₄), all four methods put the way from the gaseous precursor to the film too far uphill, by a mean 1.6 to 1.9 eV a molecule (47% to 57% of the mean size). Their spread doesn't show this error, and how it's shared among the steps is unknown.", "That check is of clean faces. Among spectators only two values were checked, water's binding among O on Ru and CO's barrier to burning among O on Rh (with 0.44 of a layer, against the measured 0.5), and the mean absolute error was 0.18 eV (20% of the mean size) in rev-vdW-DF2, 0.33 (37%) in r²SCAN+rVV10, 0.18 (21%) in optB88-vdW and 0.27 (30%) in RPBE. These are too few for a pass.", "A lower arrangement may exist. A fragment that is no step's reactant has seldom had such a start.", "Of 161 random states and tops on covered faces, a search twice as long from another seed found one lower by over 0.1 eV for 29 (18%), by 1.12 eV at most, and only a higher one for 25. It found one for 1 of the 2 that had none.", "In 14 random cases with no spin in the narrower cells, VASP's r²SCAN+rVV10 gave the saddles' heights over their two ends within 0.008 eV of this program's on average (1.0% of their mean size), and 0.04 eV at worst."], "search": "The learned potential PET-MAD relaxed 56 starts, and then 32 changes to the lowest. The starts brought the free molecule down onto the layer or into a hole in it, or took its poses from the clean face, so a lower form may lie behind a barrier. Another learned potential relaxed the lowest again. DFT relaxed 5 of the proposed structures.", "reaction": "Ru(tmm)(CO)3(g) → Ru(tmm)(CO)3*", "its_energy_eV": {"covered": {"rev-vdW-DF2": -2.71, "r²SCAN+rVV10": -3.25, "optB88-vdW": -2.58, "RPBE": -0.35, "range": "2.90 eV, 130% of their mean size (0.67 eV without RPBE)", "signs": "agree"}, "clean": {"rev-vdW-DF2": -3.4, "r²SCAN+rVV10": -4.0, "optB88-vdW": -3.22, "RPBE": -1.07}}, "rise_from_the_clean_face_eV": {"rev-vdW-DF2": 0.69, "r²SCAN+rVV10": 0.75, "optB88-vdW": 0.64, "RPBE": 0.73, "range": "0.11 eV, 16% of their mean size (0.11 eV without RPBE)", "signs": "agree"}, "entrance": "PET-MAD pressed the molecule through the layer onto the slab and lifted it off in several ways, and DFT relaxed only the highest point of the lowest one or two, with the height of its centre held and springs that keep its bonds from stretching far, which can raise it. A point whose layer then moved by over 0.8 Å is passed over, so the easiest way in may be lower. It lay 3.2 Å from the slab, and at -0.28 eV against the free molecule in rev-vdW-DF2. So no clear barrier over the gas was seen, but the potential may hide one further in.", "in_rev-vdW-DF2": {"bonded": "Ru to 3 Ru; C to 3 Ru; C to 1 Ru (×2)", "bonded_on_the_clean_face": "Ru to 3 Ru; C to 3 Ru; H to 1 Ru; C to 1 Ru (×2)", "bonds_to_the_slab_Å": {"Ru1–Ru(s)": [2.71, 2.72, 2.78], "C6–Ru(s)": [2.22, 2.43, 2.44], "C12–Ru(s)": [2.0], "C14–Ru(s)": [1.96]}, "own_bonds_Å": {"Ru1–C2": 2.22, "Ru1–C5": 2.17, "C2–C5": 1.43, "C5–C6": 1.49, "Ru1–C9": 2.22, "C5–C9": 1.43, "Ru1–C12": 2.11, "C12–O13": 1.19, "Ru1–C14": 2.2, "C14–O15": 1.18, "Ru1–C16": 1.89, "C16–O17": 1.15}, "bader_charge_e": -0.6, "bader_charges_e": {"Ru1": 0.61, "C2": -0.12, "C5": -0.05, "C6": -0.27, "C9": -0.12, "C12": 0.73, "O13": -1.11, "C14": 0.73, "O15": -1.11, "C16": 0.98, "O17": -1.1}, "work_function_eV": {"the_layer_alone": 5.28, "with_it": 5.03}, "wavenumbers_cm-1": "53 58 63 71 88 100 127 149 179 190 219 223 280 322 348 359 371 414 418 426 432 463 469 475 493 530 620 659 769 788 829 910 942 948 995 1133 1177 1242 1313 1343 1443 1452 1748 1760 2002 2575 2635 3027 3028 3117 3117", "to_the_nearest_spectators_Å": ["H7–H(l) 2.16", "H8–H(l) 2.21", "H7–H(l) 2.21"], "structure_Å": "Ru1 0.00 0.00 2.26; C2 -1.21 1.48 3.39; H3 -1.26 1.18 4.44; H4 -2.17 1.77 2.95; C5 -0.01 2.07 2.89; C6 -0.02 3.08 1.80; H7 -0.92 3.73 1.98; H8 0.86 3.78 1.97; C9 1.20 1.49 3.38; H10 2.15 1.79 2.93; H11 1.26 1.18 4.43; C12 1.87 -0.95 1.96; O13 2.71 -1.33 2.70; C14 -1.91 -1.04 1.94; O15 -2.69 -1.45 2.73; C16 -0.01 -1.08 3.81; O17 -0.01 -1.73 4.76; Ru(s) 1.36 -0.73 0.04; Ru(s) -0.03 1.70 0.06; Ru(s) -1.42 -0.74 0.06; Ru(s) -1.38 3.96 -0.01; Ru(s) 1.32 3.98 -0.04; H(l) -1.38 5.60 1.00; H(l) 2.76 3.18 1.01; H(l) -2.83 3.17 1.01"}, "doubts": ["Some of these results are doubtful; see the notes after them."], "notes_on_the_results": {"doubts": ["In rev-vdW-DF2 1 of 5 starts of Ru(tmm)(CO)3* didn't stay as they were. The lowest of those became Ru(tmm)(CO)2* + CO*, 0.29 eV below the given state, which may be short-lived.", "In rev-vdW-DF2 1 of 5 starts of Ru(tmm)(CO)3* on the clean face didn't stay as they were. The lowest of those became Ru(tmm)(CO)2* + CO*, 0.20 eV below the given state, which may be short-lived."]}, "run_times": ["a search for a fragment's layers with the learned potential PET-MAD (138 atoms): 2,236 s on 16 vCPUs (AMD EPYC).", "anneals by molecular dynamics, and relaxations with a learned potential, and not DFT (116 atoms): 110 s on one shared H100.", "relaxations with a learned potential, and not DFT, 2 runs (116 to 133 atoms): 1 to 3 s each on one shared H100.", "rev-vdW-DF2 relaxation of a slab in our DFT code, 10 runs (116 to 133 atoms): 65 to 901 s each on 16 vCPUs (AMD EPYC).", "rev-vdW-DF2 single point on a slab in our DFT code, with a search for lower electronic states, 7 runs (116 to 133 atoms): 39 to 1,182 s each on 16 vCPUs (AMD EPYC).", "a search for a fragment's poses with the learned potential PET-MAD (117 atoms): 906 s on 16 vCPUs (AMD EPYC).", "a search for a fragment's poses among spectators with the learned potential PET-MAD, 2 runs (133 atoms): 1,106 to 1,179 s each on 16 vCPUs (AMD EPYC, Intel Xeon).", "r²SCAN+rVV10 single point on a slab in our DFT code, with a search for lower electronic states, 4 runs (116 to 133 atoms): 326 to 385 s each on 16 vCPUs (AMD EPYC).", "optB88-vdW single point on a slab in our DFT code, with a search for lower electronic states, 4 runs (116 to 133 atoms): 90 to 154 s each on 16 vCPUs (AMD EPYC).", "RPBE single point on a slab in our DFT code, with a search for lower electronic states, 4 runs (116 to 133 atoms): 61 to 120 s each on 16 vCPUs (AMD EPYC).", "a run of our DFT code that needed more memory (133 atoms): 753 s on 16 vCPUs (AMD EPYC).", "rev-vdW-DF2 single point on a slab in our DFT code, with a search for lower electronic states (133 atoms): 360 s on 32 vCPUs (AMD EPYC).", "rev-vdW-DF2 force constants of an adsorbate by finite differences in our DFT code, 3 runs (133 atoms): 1,173 to 1,715 s each on 16 vCPUs (AMD EPYC).", "rev-vdW-DF2 relaxation with a molecule's height held in our DFT code, with the learned potential PET-MAD choosing the steps, 2 runs (133 atoms): 342 to 405 s each on 16 vCPUs (AMD EPYC)."]}